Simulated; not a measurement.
{"step": "MoO(NH)Cl* → MoO(HCl)N*", "face": "β-Mo₂N(001)", "about": "Part of a network of reactions for the thermal atomic layer deposition of Mo2N on itself. The slab was cut from the crystal at rev-vdW-DF2's lattice (a = 4.244, c = 7.987 Å), and is 10.3 Å thick, with its lowest 67% of atoms held and Mo and N outermost. In rev-vdW-DF2 it had the lowest surface energy of 12 endings with the film's own formula, of 8 low-index faces that aren't polar, each in its smallest cell. In rev-vdW-DF2's tests of this slab with Cl, CO and an adatom, a finer k-mesh than the energies' moved an energy of adsorption by up to 0.03 eV (1.3%), a wider cell (where the site was the same) by 0.01 eV (0.4%), and more held layers by 0.01 eV (0.6%), where the percentages are of those energies' mean size. In rev-vdW-DF2 3.5% of the bulk crystal's phonon modes are imaginary, down to 125i cm⁻¹, so it may distort, though this slab didn't. By that functional's static energies this ending would take up more N wherever the film is stable, so a lone fragment here binds to a face that would probably be partly covered. Vibrations are taken on a rigid slab, so by the reduced mass the stretch of a bond to one of its N, other than H's, can be a quarter or more too low. The film is taken to be this form of the crystal, though it may grow in another, or be amorphous.", "method": "Plane-wave PAW DFT in our DFT code. rev-vdW-DF2 made the structures and vibrations, from starts that learned potentials proposed, and r²SCAN+rVV10, optB88-vdW and RPBE are single points on those structures. optB88-vdW is close kin to rev-vdW-DF2, so their agreement shows little, and RPBE has no dispersion, so it binds large fragments too weakly. A star marks what is adsorbed. Each fragment is alone in its cell on a clean face, where a film that grows is crowded and rough. Energies are electronic, with no zero-point energy unless they say so. The slab is Mo72N36, with its lowest 72 atoms held, in a cell of 1.08 nm² by 27.5 Å, with a dipole correction. Its k-mesh is 2×2 shifted for structures and 3×3 shifted for energies, which are extrapolated from a Gaussian smearing of 0.2 eV. Each energy had a search for lower electronic states. rev-vdW-DF2's also tested for a magnet, and the other methods have spin only where it found one. Wavenumbers are with the slab held still, so by the reduced mass the stretch of a bond to one of its atoms is too low, by up to about half where that atom is much the lighter. Reactants and products are each at their lowest found, and apart, from runs that aren't among those timed here. Atoms count as bonded within 1.22 times the sum of their covalent radii plus 0.1 Å, and hollows of different stacking aren't told apart.", "search": "The learned potential PET-MAD began 18 scans and 40 guesses with the bonds half made, and refined the lowest, which it also tried at 24 other places. Another learned potential climbed from 32 copies of the lowest tops. DFT tried 4 of the lowest paths, and a lower one may exist. Moves between sites and conformers are taken to be faster than the step. One calculator jumped between all these structures, which is the likely cause of any warning on its trajectory's energy.", "known_errors": ["Against 15 barriers of small molecules on Ru, Rh, Ir and NiAl, derived from measurements (three are those of functionals that match molecular beams, one of them RPBE), the mean absolute error was 0.41 eV (46% of the mean size) in rev-vdW-DF2, 0.50 (55%) in r²SCAN+rVV10, 0.35 (39%) in optB88-vdW and 0.16 (18%) in RPBE. On average rev-vdW-DF2 put the 7 from the gas 0.56 eV (77%) too low, the 5 splittings on the surface 0.29 eV (31%) too low and the 3 recombinations 0.28 eV (22%) too high. In rev-vdW-DF2, 29 differences between them of over 0.2 eV (0.87 on average) were 58% off, and 86% had the right sign. So rev-vdW-DF2 missed our pass mark (0.2 eV and 25%, with differences under 50% off and 85% right in sign). RPBE met it. Trends between faces are barely tested. No measured case had a halogen, a precursor or a large ligand, or was on Mo or a silicide.", "In all 26 whole reactions that were checked against tabulated enthalpies (of metal halides, carbonyls and RuO₄), all four methods put the way from the gaseous precursor to the film too far uphill, by a mean 1.6 to 1.9 eV a molecule (47% to 57% of the mean size). Their spread doesn't show this error, and how it's shared among the steps is unknown.", "A random 162 steps were searched again on PET-MAD alone, about three times as hard and from another seed. In rev-vdW-DF2 its top was over 0.1 eV lower (about 14% of a typical barrier) in 24, and that much higher in 11. Only 10 of the lower ones were converged saddles that lead to the products, and those were at most 0.5 eV lower.", "As a test of the program alone, VASP made r²SCAN+rVV10 single points on the same structures for 1099 steps of smaller fragments without spin. Its barriers differed from our DFT code's by a mean 0.004 eV (0.6% of their mean size), and by at most 0.03."], "outcome": "The top is a saddle that was converged on DFT's forces, with a negative curvature along its mode. DFT relaxations from its two sides gave the structures before and after it. Those could stop at 0.05 eV/Å, so either may be a shelf and no true minimum.", "top_above_the_reactants_eV": {"rev-vdW-DF2": 2.5, "r²SCAN+rVV10": 2.65, "optB88-vdW": 2.52, "RPBE": 2.47, "range": "0.18 eV, 7% of their mean size (0.15 eV without RPBE)"}, "reaction_energy_eV": {"rev-vdW-DF2": 2.0, "r²SCAN+rVV10": 2.17, "optB88-vdW": 2.0, "RPBE": 1.97, "range": "0.20 eV, 10% of their mean size (0.17 eV without RPBE)", "signs": "agree"}, "rates": {"about": "By transition-state theory, at kT/h over the highest in free energy of the top and the two sides, with no tunnelling, diffusion or count of equivalent paths. Where two fragments meet, a constant is per site, and is to be multiplied by both coverages. The adsorbate's atoms vibrate harmonically on a rigid slab, with imaginary modes and those under 50 cm⁻¹ raised to that, which understates the entropy of what is loosely bound.", "°C": [200, 300, 400], "forward": {"rev-vdW-DF2_zero_point_change_to_the_top_eV": -0.12, "rev-vdW-DF2_prefactor_over_the_top_at_300_°C_per_s": "5.8e+13", "log10_rate_constant_per_s": {"rev-vdW-DF2": [-11.7, -7.2, -4.0], "r²SCAN+rVV10": [-13.3, -8.5, -5.1], "optB88-vdW": [-11.9, -7.3, -4.1], "RPBE": [-11.4, -6.9, -3.8], "range": [1.9, 1.6, 1.3], "range_without_RPBE": [1.6, 1.3, 1.1]}}, "backward": {"rev-vdW-DF2_zero_point_change_to_the_top_eV": -0.03, "rev-vdW-DF2_prefactor_over_the_top_at_300_°C_per_s": "1.1e+13", "log10_rate_constant_per_s": {"rev-vdW-DF2": [7.9, 8.9, 9.5], "r²SCAN+rVV10": [8.2, 9.1, 9.7], "optB88-vdW": [7.8, 8.7, 9.4], "RPBE": [7.9, 8.9, 9.5], "range": [0.4, 0.4, 0.3], "range_without_RPBE": [0.4, 0.4, 0.3]}}}, "in_rev-vdW-DF2": {"apart": {"MoO(NH)Cl*": "Mo to 4 Mo; Cl to 1 Mo; N to 1 Mo; O to 1 Mo", "MoO(HCl)N*": "Mo to 4 Mo; N to 2 Mo; O to 1 Mo"}, "along_the_path": {"before": {"eV_against_the_top_on_the_structures_mesh": -2.49, "parting_N3–H4_Å": 1.03, "forming_Cl2–H4_Å": 4.03, "bonded": "Mo to 4 Mo; Cl to 1 Mo; N to 1 Mo; O to 1 Mo"}, "top": {"eV_against_the_top_on_the_structures_mesh": 0.0, "parting_N3–H4_Å": 2.46, "forming_Cl2–H4_Å": 1.32, "bonded": "Mo to 4 Mo; Cl to 1 Mo; N to 1 Mo; O to 1 Mo"}, "after": {"eV_against_the_top_on_the_structures_mesh": 0.0, "parting_N3–H4_Å": 2.77, "forming_Cl2–H4_Å": 1.32, "bonded": "Mo to 4 Mo; Cl to 1 Mo; N to 1 Mo; O to 1 Mo"}}, "at_the_top": {"bonds_to_the_slab_Å": {"Mo1–Mo(s)": [2.71, 2.74, 2.96, 3.02], "Cl2–Mo(s)": [2.88], "N3–Mo(s)": [1.99], "O5–Mo(s)": [1.98]}, "own_bonds_Å": {"Mo1–Cl2": 2.69, "Mo1–N3": 1.78, "Cl2–H4": 1.32, "Mo1–O5": 1.86}, "bader_charge_e": -0.84, "bader_charges_e": {"Mo1": 1.14, "Cl2": -0.34, "N3": -1.01, "H4": 0.34, "O5": -0.98}, "work_function_eV": {"clean": 4.15, "with_it": 3.97}, "d_band_centre_of_the_bonded_atoms_when_clean_eV": -0.3, "largest_move_of_a_slab_atom_Å": 0.15, "wavenumbers_cm-1": "219i 48 64 98 123 155 204 232 330 338 420 474 669 773 2462", "structure_Å": "Mo1 0.00 0.00 1.76; Cl2 -1.84 1.77 2.61; N3 1.14 1.37 1.78; H4 -0.82 2.61 2.59; O5 1.11 -1.49 1.82; Mo(s) -1.70 -1.46 -0.27; Mo(s) 1.22 1.47 -0.21; Mo(s) -1.69 1.38 -0.24; Mo(s) 1.18 -1.51 -0.16"}}, "run_times": ["a search for a fragment's poses with the learned potential PET-MAD (113 atoms): 1,076 s on 16 vCPUs (Intel Xeon).", "a search for a step's saddles with the learned potential PET-MAD (113 atoms): 2,881 s on 16 vCPUs (AMD EPYC).", "rev-vdW-DF2 search for a saddle and its ends in our DFT code, with the learned potential PET-MAD choosing the steps, 2 runs (113 atoms): 1,142 to 3,471 s each on 16 vCPUs (AMD EPYC).", "rev-vdW-DF2 relaxation of a slab in our DFT code (108 atoms): 56 s on 16 vCPUs (AMD EPYC).", "rev-vdW-DF2 single point on a slab in our DFT code, with a search for lower electronic states, 3 runs (108 to 113 atoms): 31 to 1,487 s each on 16 vCPUs (AMD EPYC, Intel Xeon).", "r²SCAN+rVV10 single point on a slab in our DFT code, with a search for lower electronic states, 2 runs (108 to 113 atoms): 227 to 234 s each on 16 vCPUs (AMD EPYC).", "optB88-vdW single point on a slab in our DFT code, with a search for lower electronic states, 2 runs (108 to 113 atoms): 95 to 300 s each on 16 vCPUs (Intel Xeon).", "RPBE single point on a slab in our DFT code, with a search for lower electronic states, 2 runs (108 to 113 atoms): 83 to 122 s each on 16 vCPUs (AMD EPYC, Intel Xeon).", "searches for saddles and their ends with a learned potential, and not DFT (113 atoms): 32 s on one shared H100.", "rev-vdW-DF2 force constants of an adsorbate by finite differences in our DFT code (113 atoms): 1,585 s on 16 vCPUs (Intel Xeon)."]}